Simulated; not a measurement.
{"material": "amorphous Hf₀.₇Ga₀.₃O₁.₁₃N₀.₄₈ on GaN", "family": "amorphous insulators on GaN and silicon carbide", "design": {"channel": "GaN", "host": "Hf", "guest": "Ga", "share": 0.3, "nitrogen": 0.3}, "what": "one cell of amorphous Hf₀.₇Ga₀.₃O₁.₁₃N₀.₄₈", "formula": "Ga12Hf29N20O46", "method": "Quenched from the melt with the learned potential PET-MAD, which also gave the vibrations, and relaxed with its cell in r²SCAN (our DFT code). The gap with vibrations is from one snapshot, so its difference from the gap at rest is noisy. A gap is at Γ. It passes over one filled level for every 20 anions, and up to as many empty ones that are spread over fewer than ten atoms. The optical permittivity is from r²SCAN in VASP.", "check_against_measurements": {"summary": "Barriers for holes were compared with 18 photoemission values from three groups, mostly of simple oxides on GaN. A change of insulator within one group's values was 0.63 eV off, against 1.03 eV for predicting no change, but among the metal oxides alone it was hardly better than predicting no change. Barriers for electrons failed the same check (1.6 eV off, no better than no change), and oxynitrides, the interface's own dipole and the other properties are unchecked.", "properties": {"barrier for holes": {"bar": "missed, with an error in a change of 0.63 eV, where 0.5 was allowed and predicting no change gives 1.03", "least_change_taken_as_resolved": "0.65 eV"}}, "failed": {"barrier for electrons": "an error in a change of 1.63 eV, against a bar of 0.50 and 1.60 for predicting no change"}}, "known_limit": "Against 12 measured cases on GaN and SiC, ten of this method's conduction edges were within about 0.8 eV, as often high as low. MgO's was about 3 eV too low, and that of an oxide of Al and Ti 1.5 eV too high. So a change in the barrier for electrons between insulators was no better than predicting none.", "caveats": ["By our own rule, a cell is partly crystallised if its cations' strongest Bragg peak is over half a perfect crystal's. Glassy ones have 0.15 to 0.4 of it, and some lie between.", "The hybrid's gaps of these glasses can miss those of real films by about 2 eV either way. Silica's is 9.9 eV against a measured 8.9 (Afanas'ev and Stesmans, 2000), and MgO's barriers on GaN are 2.3 eV for holes and 0.1 for electrons, against a measured 1.2 and 2.8 (Supardan and colleagues, 2019)."], "quench_ps": 13.8, "partly_crystallised": false, "density_g_cm3": 7.8, "optical_permittivity_zz": 4.252, "gap_ev": {"r2scan": 3.311, "hse06": 4.175, "dielectric_dependent_pbe0": 4.789, "dielectric_dependent_pbe0_with_vibrations": 4.656}, "cations": {"Ga": {"anions_around": 4.25, "median_bond_angstrom": 1.931}, "Hf": {"anions_around": 6.276, "median_bond_angstrom": 2.139}}, "largest_force_left_ev_angstrom": 0.051, "structure_from_learned_potential": {"lattice_angstrom": [[11.457, 0.0, 0.0], [0.0, 11.457, 0.0], [0.0, 0.0, 11.457]], "sites_fractional": [["O", 0.8039, 0.1578, 0.5745], ["O", 0.2836, 0.2067, 0.5392], ["N", 0.7833, 0.6301, 0.9095], ["O", 0.6972, 0.4108, 0.7995], ["N", 0.1715, 0.1789, 0.2059], ["N", 0.6059, 0.6973, 0.1278], ["Hf", 0.3008, 0.3106, 0.1752], ["Hf", 0.2883, 0.033, 0.2185], ["Hf", 0.1221, 0.8461, 0.3707], ["O", 0.1825, 0.4412, 0.2101], ["Hf", 0.8081, 0.1482, 0.2074], ["O", 0.2465, 0.7942, 0.4735], ["N", 0.5248, 0.2398, 0.8912], ["Hf", 0.9398, 0.2919, 0.6157], ["Hf", 0.0574, 0.2076, 0.0676], ["O", 0.7933, 0.3697, 0.0171], ["Ga", 0.7, 0.0117, 0.0107], ["Hf", 0.9963, 0.6385, 0.2087], ["O", 0.7375, 0.0983, 0.3645], ["O", 0.3768, 0.6688, 0.1042], ["Ga", 0.0182, 0.7357, 0.9026], ["Ga", 0.9299, 0.115, 0.8626], ["Hf", 0.6162, 0.5728, 0.8487], ["O", 0.7901, 0.3754, 0.5423], ["N", 0.2862, 0.3421, 0.0067], ["N", 0.5275, 0.7269, 0.8806], ["Hf", 0.1605, 0.4873, 0.0243], ["O", 0.9622, 0.7998, 0.2764], ["O", 0.9211, 0.4791, 0.7206], ["N", 0.0563, 0.348, 0.9574], ["Ga", 0.2095, 0.3525, 0.5859], ["O", 0.7949, 0.9235, 0.5501], ["O", 0.4598, 0.5311, 0.7572], ["O", 0.9262, 0.0069, 0.7421], ["Hf", 0.8344, 0.4276, 0.1915], ["N", 0.5497, 0.9611, 0.9731], ["Ga", 0.2666, 0.8248, 0.6235], ["N", 0.6656, 0.1619, 0.0897], ["O", 0.4121, 0.8038, 0.689], ["Ga", 0.8019, 0.7258, 0.7648], ["N", 0.2162, 0.4213, 0.7403], ["O", 0.7055, 0.8607, 0.7671], ["O", 0.7881, 0.8982, 0.0817], ["Hf", 0.5675, 0.2911, 0.2446], ["Hf", 0.5105, 0.5457, 0.1276], ["Ga", 0.7061, 0.2479, 0.4608], ["Ga", 0.4228, 0.3063, 0.5104], ["N", 0.9409, 0.0334, 0.273], ["O", 0.2149, 0.681, 0.6993], ["O", 0.9679, 0.5057, 0.0778], ["Hf", 0.7519, 0.015, 0.686], ["O", 0.1153, 0.8612, 0.9509], ["Hf", 0.3642, 0.6684, 0.8104], ["Hf", 0.5262, 0.8931, 0.7946], ["O", 0.9321, 0.0788, 0.0365], ["O", 0.1008, 0.1107, 0.8999], ["O", 0.144, 0.6503, 0.1039], ["O", 0.3823, 0.8883, 0.1657], ["N", 0.152, 0.9025, 0.1931], ["O", 0.3939, 0.016, 0.802], ["O", 0.0935, 0.2088, 0.6703], ["O", 0.3267, 0.8248, 0.9255], ["Hf", 0.0933, 0.5507, 0.7002], ["Ga", 0.7642, 0.4741, 0.6627], ["O", 0.4565, 0.305, 0.6699], ["O", 0.7556, 0.0872, 0.8726], ["O", 0.703, 0.6193, 0.682], ["O", 0.5227, 0.4767, 0.9689], ["Hf", 0.47, 0.121, 0.0182], ["O", 0.2973, 0.4143, 0.4576], ["Ga", 0.4649, 0.1616, 0.7499], ["Hf", 0.91, 0.4463, 0.9056], ["N", 0.5512, 0.2784, 0.4205], ["O", 0.58, 0.0499, 0.695], ["Hf", 0.2406, 0.7909, 0.0823], ["O", 0.0288, 0.9264, 0.5061], ["N", 0.9658, 0.7484, 0.7423], ["O", 0.2996, 0.0526, 0.0257], ["O", 0.1213, 0.655, 0.3476], ["Hf", 0.1526, 0.2711, 0.8238], ["O", 0.9516, 0.7512, 0.054], ["N", 0.012, 0.1734, 0.4678], ["Hf", 0.4925, 0.8029, 0.0505], ["N", 0.8894, 0.2675, 0.8032], ["Hf", 0.7697, 0.7154, 0.0671], ["O", 0.0573, 0.5738, 0.8816], ["O", 0.4359, 0.4143, 0.2276], ["O", 0.29, 0.5537, 0.9177], ["O", 0.8183, 0.612, 0.1978], ["O", 0.221, 0.0138, 0.3886], ["Hf", 0.1583, 0.0844, 0.5419], ["Hf", 0.3916, 0.3865, 0.8512], ["Hf", 0.9746, 0.9186, 0.138], ["Ga", 0.0211, 0.89, 0.6774], ["O", 0.3098, 0.2125, 0.8144], ["Ga", 0.0372, 0.1802, 0.3059], ["N", 0.943, 0.2686, 0.1897], ["Hf", 0.8805, 0.0329, 0.4472], ["O", 0.9694, 0.4865, 0.3096], ["N", 0.4262, 0.1716, 0.1903], ["O", 0.6486, 0.4452, 0.1825], ["Hf", 0.2344, 0.9853, 0.8718], ["Hf", 0.7064, 0.2618, 0.9071], ["O", 0.7511, 0.2985, 0.298], ["Hf", 0.133, 0.4864, 0.38], ["N", 0.0669, 0.4352, 0.5463], ["N", 0.1778, 0.9534, 0.6882]]}, "structure_after_r2scan": {"lattice_angstrom": [[11.759, 0.12, 0.128], [0.12, 11.377, -0.25], [0.128, -0.25, 11.195]], "sites_fractional": [["O", 0.8074, 0.1507, 0.5854], ["O", 0.2809, 0.2027, 0.5453], ["N", 0.7941, 0.6354, 0.9094], ["O", 0.6915, 0.413, 0.8096], ["N", 0.1713, 0.1897, 0.2047], ["N", 0.6102, 0.6758, 0.0726], ["Hf", 0.303, 0.3206, 0.1725], ["Hf", 0.2843, 0.0367, 0.2117], ["Hf", 0.1283, 0.8483, 0.3637], ["O", 0.1757, 0.4429, 0.2137], ["Hf", 0.816, 0.1473, 0.2055], ["O", 0.2615, 0.797, 0.4498], ["N", 0.5369, 0.2293, 0.8807], ["Hf", 0.9374, 0.2882, 0.625], ["Hf", 0.0564, 0.211, 0.0685], ["O", 0.789, 0.3865, 0.0253], ["Ga", 0.6895, 0.0173, 0.0106], ["Hf", 0.9851, 0.6424, 0.223], ["O", 0.7479, 0.0971, 0.3668], ["O", 0.3868, 0.6707, 0.1205], ["Ga", 0.0144, 0.7352, 0.898], ["Ga", 0.9326, 0.1122, 0.8631], ["Hf", 0.6212, 0.5819, 0.8781], ["O", 0.7877, 0.365, 0.5463], ["N", 0.2984, 0.3776, 0.0059], ["N", 0.5169, 0.7271, 0.8649], ["Hf", 0.1574, 0.5011, 0.0274], ["O", 0.9666, 0.8129, 0.2773], ["O", 0.9172, 0.4687, 0.7219], ["N", 0.0648, 0.3504, 0.9605], ["Ga", 0.2123, 0.3574, 0.5856], ["O", 0.8086, 0.9138, 0.5441], ["O", 0.4574, 0.5233, 0.7736], ["O", 0.928, 0.999, 0.7404], ["Hf", 0.8267, 0.433, 0.2023], ["N", 0.5473, 0.9609, 0.9656], ["Ga", 0.2678, 0.816, 0.6074], ["N", 0.6771, 0.1727, 0.0913], ["O", 0.4073, 0.7957, 0.6768], ["Ga", 0.8052, 0.7199, 0.7605], ["N", 0.2164, 0.4268, 0.7459], ["O", 0.7046, 0.8532, 0.7623], ["O", 0.7761, 0.9075, 0.0898], ["Hf", 0.5693, 0.2857, 0.2376], ["Hf", 0.5098, 0.5426, 0.138], ["Ga", 0.7041, 0.2424, 0.4613], ["Ga", 0.4184, 0.2964, 0.5028], ["N", 0.9525, 0.0402, 0.2701], ["O", 0.2134, 0.6753, 0.682], ["O", 0.9654, 0.5106, 0.087], ["Hf", 0.7551, 0.0054, 0.6857], ["O", 0.1136, 0.8578, 0.9446], ["Hf", 0.3578, 0.6645, 0.7991], ["Hf", 0.5254, 0.8849, 0.7782], ["O", 0.9367, 0.0763, 0.0352], ["O", 0.1024, 0.1123, 0.894], ["O", 0.1373, 0.6554, 0.132], ["O", 0.3795, 0.8925, 0.155], ["N", 0.157, 0.9027, 0.1841], ["O", 0.397, 0.0142, 0.7999], ["O", 0.0914, 0.2138, 0.682], ["O", 0.3316, 0.8314, 0.9221], ["Hf", 0.0881, 0.553, 0.6996], ["Ga", 0.7584, 0.4686, 0.6713], ["O", 0.4546, 0.2937, 0.6656], ["O", 0.7555, 0.0823, 0.8708], ["O", 0.6998, 0.6158, 0.6906], ["O", 0.5265, 0.464, 0.9797], ["Hf", 0.4442, 0.1146, 0.9897], ["O", 0.2993, 0.406, 0.4539], ["Ga", 0.4763, 0.1504, 0.7358], ["Hf", 0.9117, 0.4448, 0.9124], ["N", 0.5505, 0.2615, 0.4165], ["O", 0.5836, 0.0351, 0.6779], ["Hf", 0.2477, 0.7736, 0.0743], ["O", 0.0359, 0.9283, 0.5045], ["N", 0.9688, 0.7398, 0.7333], ["O", 0.2821, 0.0558, 0.0203], ["O", 0.1022, 0.6588, 0.371], ["Hf", 0.1713, 0.2756, 0.8292], ["O", 0.9505, 0.7547, 0.0527], ["N", 0.0109, 0.1747, 0.475], ["Hf", 0.4927, 0.8035, 0.0378], ["N", 0.8818, 0.265, 0.8181], ["Hf", 0.7744, 0.7256, 0.073], ["O", 0.0495, 0.5715, 0.8838], ["O", 0.4367, 0.4109, 0.2334], ["O", 0.2557, 0.6222, 0.9364], ["O", 0.8106, 0.6244, 0.2084], ["O", 0.2168, 0.0198, 0.3852], ["Hf", 0.155, 0.0863, 0.5462], ["Hf", 0.4176, 0.3729, 0.8542], ["Hf", 0.9904, 0.9202, 0.131], ["Ga", 0.025, 0.8826, 0.672], ["O", 0.3254, 0.2093, 0.8408], ["Ga", 0.0376, 0.1856, 0.3093], ["N", 0.9396, 0.2744, 0.1922], ["Hf", 0.8872, 0.0303, 0.4466], ["O", 0.9596, 0.4921, 0.3217], ["N", 0.4225, 0.1743, 0.1694], ["O", 0.6443, 0.4527, 0.2037], ["Hf", 0.2287, 0.9752, 0.8665], ["Hf", 0.7103, 0.2621, 0.9148], ["O", 0.7472, 0.2981, 0.2992], ["Hf", 0.1196, 0.4891, 0.3839], ["N", 0.0689, 0.432, 0.5502], ["N", 0.1788, 0.9463, 0.6824]]}, "run_times": ["r²SCAN and HSE06 on the channel's crystal in our DFT code (4 atoms): 11 s on 16 vCPUs (Intel Xeon).", "melt, quench and vibrations of the glass with PET-MAD, 6 runs (107 atoms): 1,888 to 2,049 s each on 4 vCPUs (AMD EPYC).", "r²SCAN relaxation of the glass in our DFT code, 6 runs (107 atoms): 468 to 764 s each on 16 vCPUs (Intel Xeon).", "levels of the glass in our DFT code, once with HSE06 and twice with dielectric-dependent PBE0, 6 runs (107 atoms): 777 to 1,648 s each on 16 vCPUs (Intel Xeon).", "melt and quench of the insulator on the channel with PET-MAD, 10 runs (288 atoms): 1,226 to 1,923 s each on 16 vCPUs (AMD EPYC, Intel Xeon).", "r²SCAN relaxation of the stack in our DFT code, 10 runs (378 atoms): 568 to 1,302 s each on 16 vCPUs (Intel Xeon)."]}